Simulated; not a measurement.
{"material": "Hf0.5Zr0.5O2 with Ce on 6.25% of the cation sites, as a (001) film at 0% biaxial strain", "series": ["Hf0.5Zr0.5O2 with 2 X on cation sites, in a cell of 32 formula units, as a (001) film at 0% strain: the element X changes", "Fluorite oxides with 2 Ce on cation sites, in a cell of 32 formula units, as a (001) film at 0% strain: the host changes", "Hf0.5Zr0.5O2 with n Ce on cation sites, in a cell of 32 formula units, as a (001) film at 0% strain: the number n changes", "Hf0.5Zr0.5O2 with 2 Ce on cation sites, in a cell of 32 formula units, as a (001) film: the strain changes"], "method": "Plane-wave PAW DFT in our DFT code, with static nuclei, in a neutral periodic cell of 32 formula units, Hf15Zr15Ce2O64. Structures were searched with the learned potential PET-MAD, which also proposed the steps, and relaxed on r²SCAN+rVV10's forces at the k-point (¼, ¼, ¼). Values in r²SCAN, PBEsol and LDA are each relaxed again in that functional, on its own lattice, and HSE06's are single points on the r²SCAN+rVV10 structures. Energies, gaps and charges are taken on four k-points that include Γ, after a search for lower electronic states, which also tries spin in the main method, and in the others if the gap is narrow. A gap is between the last filled and the first empty level there, a defect's included. The smooth cutoff is centred at 570 eV, or 510 eV in HSE06. The film is a bulk cell with no surfaces, whose plane is held at this strain from the same composition's stress-free polar phase (positive is tensile). It can stretch and shear out of that plane. The polar phase's long axis is a, its polar and spacer layers alternate along b, and its polar axis is c. Space groups are those of the pure oxides. The starting state was tested for a plateau by relaxing its atoms further, towards 0.001 eV/Å, and then its cell if they moved, and any fall of over 0.5 meV per formula unit was kept. The reversed states and any minimum on a route weren't tested so. The cations are in one fixed quasi-random arrangement. Coordinations are Hoppe's effective ones, with their weighted bond lengths. The dopants' and vacancies' sites aren't searched again in the reversed state, so it can differ in energy. Uniform reversal is a climbing elastic band on which the rows of anions along c are held in step, as is the ions' net shift along a and b. The atoms are otherwise free. A barrier is its top over the starting state. That top wasn't tested for a second unstable direction, so a lower way may lie beside it. The polarisation is half the charge that a reversal moves along c, by Berry phases. Those phases, and the images' and the reversed state's energies, are at (¼, ¼, ¼). The steepest slope is the field along c at which the band's own path would run downhill throughout. Nothing is relaxed in a field, so it only estimates the intrinsic coercive field. Real films switch by nuclei and moving walls, at lower fields. The free path holds no atoms, and its barrier depends on the cell's size. It was searched with PET-MAD, on which its way between the saddles rests. The other methods have only the saddle that is highest in the main one.", "known_errors": ["The checks against measurements give mean differences, for r²SCAN+rVV10 unless another method is named. Our marks were set beforehand. A value's is in brackets, and changes between compositions or stresses have to be within 50% of their size, with 80% going the right way.", "The polarisation by the tetragonal route, against spontaneous ones inferred from Y-doped HfO2 films: 12% off on 3 values (mark 20%). This met our marks.", "That polarisation, against √3 times the remanent one of (111) HfO2 films with Ce, Y or Zr: 2.1 times as large on 5 values (mark 20%); the changes are 46% off; 2 of 2 go the right way. This missed our marks. A remanent value counts only the part of a film that is polar and switches.", "The steepest slope of a uniform reversal's energy against its polarisation, on the route where it's least, against the coercive fields along c of (111) HfO2 films with Ce, Y or Zr: 7.7 times as large on 5 values (mark 50%). This missed our marks. Films switch by nuclei and moving walls.", "Barriers have no measured values. Other dopants weren't checked, nor the effects of vacancies or strain.", "VASP's r²SCAN+rVV10 differs by 4% on 22 barriers (of 74 meV per formula unit on average).", "In undoped crystals, on 24 barriers (of 106 meV per formula unit on average), the differences from the RPA are 5% for r²SCAN+rVV10, 7% for r²SCAN, 5% for PBEsol, 9% for LDA and 12% for HSE06.", "The free path is searched twice, the second time harder, and the lower sound one is kept. ", "Our DFT code warns that the Berry phases' mesh is coarse, but 2×2×4 k-points changed 15 polarisations by 0.3% at most.", "Another quasi-random arrangement of the dopants changed 48 uniform barriers by 11% on average, and 37 meV per formula unit at most."], "starting_state": {"r²SCAN+rVV10": {"a_b_c_A": [5.27, 5.067, 5.092], "angles_deg": [89.6, 90.1, 90.0], "volume_per_cation_site_A3": 33.99, "by_element": {"Ce": {"coordination": 6.7, "bond_A": 2.264, "bader_charge_e": 2.41}, "Hf": {"coordination": 6.8, "bond_A": 2.135, "bader_charge_e": 2.73}, "Zr": {"coordination": 6.7, "bond_A": 2.147, "bader_charge_e": 2.69}, "O": {"coordination": 3.4, "bond_A": 2.145, "bader_charge_e": -1.35}}, "mean_anion_shifts_from_fluorite_A": {"tetragonal_along_a": 0.35, "polar_along_c": 0.279, "antipolar_along_c": 0.278}, "mean_stress_in_the_plane_GPa": 0.0}, "gap_eV": {"r²SCAN+rVV10": 2.38, "HSE06": 3.99}}, "uniform_reversal": {"by the tetragonal structure": {"motion": "The threefold oxygens go back through their fluorite sites, and the same layers end polar.", "barrier_meV_per_formula_unit": {"r²SCAN+rVV10": 53.1, "r²SCAN": 53.8, "PBEsol": 49.3, "LDA": 46.3, "HSE06": 50.8}, "polarisation_uC_per_cm2": {"r²SCAN+rVV10": 51.3, "r²SCAN": 49.2, "PBEsol": 51.6, "LDA": 53.5}, "steepest_slope_as_a_field_there_and_back_MV_per_cm": {"r²SCAN+rVV10": [12.2, 11.8], "r²SCAN": [12.0, 11.8], "PBEsol": [11.5, 10.9], "LDA": [11.5, 11.0]}, "reversed_state's_energy_meV_per_formula_unit": {"r²SCAN+rVV10": 2.9, "r²SCAN": 2.9, "PBEsol": 2.7, "LDA": 2.7}, "r²SCAN+rVV10": {"tetragonal_minimum": "yes", "anions'_mean_travel_against_the_cations_A": 0.557, "effective_charge_of_an_anion_over_that_travel_e": -1.95, "images": {"charge_switched_uC_per_cm2": [0.0, 6.8, 13.7, 22.1, 33.6, 40.4, 52.0, 62.1, 69.8, 80.3, 88.7, 95.8, 102.5], "energy_meV_per_formula_unit": [0.0, 6.9, 23.5, 42.7, 52.2, 50.3, 47.2, 50.4, 53.0, 44.8, 26.2, 9.8, 2.9], "largest_force_left_eV_per_A": 0.03}}, "top": {"r²SCAN+rVV10": {"a_b_c_A": [5.27, 5.067, 5.1], "angles_deg": [90.4, 90.3, 90.0], "volume_per_cation_site_A3": 34.04, "by_element": {"Ce": {"coordination": 7.2, "bond_A": 2.284, "bader_charge_e": 2.42}, "Hf": {"coordination": 6.2, "bond_A": 2.124, "bader_charge_e": 2.73}, "Zr": {"coordination": 6.3, "bond_A": 2.141, "bader_charge_e": 2.69}, "O": {"coordination": 3.2, "bond_A": 2.14, "bader_charge_e": -1.35}}, "mean_anion_shifts_from_fluorite_A": {"tetragonal_along_a": 0.295, "polar_along_c": -0.093, "antipolar_along_c": -0.069}, "mean_stress_in_the_plane_GPa": 0.1}, "gap_eV": {"r²SCAN+rVV10": 2.65, "HSE06": 4.2}}}, "with the layers changing roles": {"motion": "The spacer layers turn polar as the polar ones turn into spacers. Halfway is the Pbcn structure, or the tetragonal one where the antipolar shift vanishes.", "barrier_meV_per_formula_unit": {"r²SCAN+rVV10": 53.0, "r²SCAN": 52.5, "PBEsol": 49.3, "LDA": 46.1, "HSE06": 50.6}, "polarisation_uC_per_cm2": {"r²SCAN+rVV10": 51.3, "r²SCAN": 49.2, "PBEsol": 51.5, "LDA": 53.5}, "steepest_slope_as_a_field_there_and_back_MV_per_cm": {"r²SCAN+rVV10": [12.3, 12.2], "r²SCAN": [12.2, 11.4], "PBEsol": [12.0, 11.9], "LDA": [11.7, 11.6]}, "reversed_state's_energy_meV_per_formula_unit": {"r²SCAN+rVV10": -0.3, "r²SCAN": -0.3, "PBEsol": -0.3, "LDA": -0.3}, "antipolar_shift_near_halfway_A": {"r²SCAN+rVV10": 0.0, "r²SCAN": 0.0, "PBEsol": 0.0, "LDA": 0.0}, "r²SCAN+rVV10": {"anions'_mean_travel_against_the_cations_A": 0.558, "effective_charge_of_an_anion_over_that_travel_e": -1.95, "images": {"charge_switched_uC_per_cm2": [0.0, 8.7, 16.5, 24.7, 33.8, 42.2, 52.0, 61.1, 69.0, 78.6, 86.6, 94.3, 102.6], "energy_meV_per_formula_unit": [0.0, 10.9, 30.8, 47.3, 52.9, 50.5, 48.5, 50.4, 52.3, 45.6, 28.9, 9.5, -0.3], "largest_force_left_eV_per_A": 0.03}}, "top": {"r²SCAN+rVV10": {"a_b_c_A": [5.27, 5.067, 5.097], "angles_deg": [89.7, 90.3, 90.0], "volume_per_cation_site_A3": 34.03, "by_element": {"Ce": {"coordination": 7.2, "bond_A": 2.284, "bader_charge_e": 2.42}, "Hf": {"coordination": 6.3, "bond_A": 2.126, "bader_charge_e": 2.73}, "Zr": {"coordination": 6.3, "bond_A": 2.14, "bader_charge_e": 2.69}, "O": {"coordination": 3.2, "bond_A": 2.14, "bader_charge_e": -1.35}}, "mean_anion_shifts_from_fluorite_A": {"tetragonal_along_a": 0.293, "polar_along_c": 0.088, "antipolar_along_c": 0.066}, "mean_stress_in_the_plane_GPa": 0.1}, "gap_eV": {"r²SCAN+rVV10": 2.66, "HSE06": 4.21}}}, "across the cation planes": {"motion": "The threefold oxygens go on through a plane of cations, by the Pbcm structure. That moves charge the opposite way to the other two routes.", "barrier_meV_per_formula_unit": {"r²SCAN+rVV10": 148.6, "r²SCAN": 162.1, "PBEsol": 152.4, "LDA": 148.3, "HSE06": 181.0}, "polarisation_uC_per_cm2": {"r²SCAN+rVV10": 68.7, "r²SCAN": 70.2, "PBEsol": 68.8, "LDA": 68.8}, "steepest_slope_as_a_field_there_and_back_MV_per_cm": {"r²SCAN+rVV10": [15.3, 15.3], "r²SCAN": [16.2, 16.2], "PBEsol": [15.9, 16.0], "LDA": [17.0, 16.6]}, "reversed_state's_energy_meV_per_formula_unit": {"r²SCAN+rVV10": 0.0, "r²SCAN": 0.0, "PBEsol": 0.0, "LDA": 0.0}, "r²SCAN+rVV10": {"anions'_mean_travel_against_the_cations_A": 0.714, "effective_charge_of_an_anion_over_that_travel_e": -2.04, "images": {"charge_switched_uC_per_cm2": [0.0, 8.0, 18.7, 33.2, 50.1, 68.7, 87.5, 104.5, 118.9, 129.5, 137.4], "energy_meV_per_formula_unit": [0.0, 8.6, 36.9, 83.5, 129.3, 148.4, 128.9, 82.5, 36.3, 8.5, 0.0], "largest_force_left_eV_per_A": 0.03}}, "top": {"r²SCAN+rVV10": {"a_b_c_A": [5.27, 5.067, 4.971], "angles_deg": [89.8, 90.0, 90.0], "volume_per_cation_site_A3": 33.18, "by_element": {"Ce": {"coordination": 6.6, "bond_A": 2.269, "bader_charge_e": 2.4}, "Hf": {"coordination": 6.2, "bond_A": 2.116, "bader_charge_e": 2.72}, "Zr": {"coordination": 6.2, "bond_A": 2.134, "bader_charge_e": 2.68}, "O": {"coordination": 3.1, "bond_A": 2.119, "bader_charge_e": -1.34}}, "mean_anion_shifts_from_fluorite_A": {"tetragonal_along_a": 0.373, "polar_along_c": 0.621, "antipolar_along_c": 0.621}, "mean_stress_in_the_plane_GPa": 0.6}, "gap_eV": {"r²SCAN+rVV10": 2.39, "HSE06": 3.96}}}}, "easiest_uniform_route": {"r²SCAN+rVV10": "with the layers changing roles or by the tetragonal structure (within 2 meV)", "r²SCAN": "with the layers changing roles or by the tetragonal structure (within 2 meV)", "PBEsol": "by the tetragonal structure or with the layers changing roles (within 2 meV)", "LDA": "with the layers changing roles or by the tetragonal structure (within 2 meV)", "HSE06": "with the layers changing roles or by the tetragonal structure (within 2 meV)"}, "lowest_free_path_found": {"search": "PET-MAD relaxed 14 paths, towards 3 reversed states. The one that was kept, by its r²SCAN+rVV10 top, began as the route across the cation planes, taken by single rows of oxygen. It has 8 high summits in PET-MAD, of which r²SCAN+rVV10 refined 1.", "barrier_meV_per_formula_unit": {"r²SCAN+rVV10": 38.8, "r²SCAN": 39.8, "PBEsol": 36.2, "LDA": 38.6, "HSE06": 42.7}, "PET-MAD": {"deepest_well_on_the_way_under_both_polar_states_meV_per_formula_unit": 34}, "r²SCAN+rVV10": {"barrier_eV_per_cell": 1.24, "barrier_over_the_lowest_uniform_one": 0.73, "rows_of_oxygen_at_the_top": {"under a fifth of the way": 0, "on their way": 4, "over four fifths of the way": 4}}, "top": {"r²SCAN+rVV10": {"a_b_c_A": [5.27, 5.067, 5.097], "angles_deg": [87.6, 90.0, 90.0], "volume_per_cation_site_A3": 33.99, "by_element": {"Ce": {"coordination": 6.6, "bond_A": 2.259, "bader_charge_e": 2.41}, "Hf": {"coordination": 6.7, "bond_A": 2.132, "bader_charge_e": 2.73}, "Zr": {"coordination": 6.7, "bond_A": 2.146, "bader_charge_e": 2.69}, "O": {"coordination": 3.4, "bond_A": 2.141, "bader_charge_e": -1.34}}, "mean_anion_shifts_from_fluorite_A": {"tetragonal_along_a": 0.299, "polar_along_c": 0.864, "antipolar_along_c": 0.864}, "mean_stress_in_the_plane_GPa": 0.5}, "gap_eV": {"r²SCAN+rVV10": 2.45, "HSE06": 4.07}}}, "changes": {"from": "Hf0.5Zr0.5O2 with Ce on 6.25% of the cation sites, stress-free", "the barrier to uniform reversal by the tetragonal structure, in meV per formula unit": {"r²SCAN+rVV10": 1.9, "r²SCAN": 2.9, "PBEsol": 2.0, "LDA": 2.5, "HSE06": 1.9, "methods_agree_on_the_sign": "too close to tell"}, "the barrier to uniform reversal with the layers changing roles, in meV per formula unit": "Not compared, as the two cases' bands pass by different structures halfway.", "the barrier to uniform reversal across the cation planes, in meV per formula unit": {"r²SCAN+rVV10": 3.0, "r²SCAN": 3.5, "PBEsol": 3.1, "LDA": 2.9, "HSE06": 3.3, "methods_agree_on_the_sign": "yes"}, "the barrier on the lowest free path found, in meV per formula unit": {"r²SCAN+rVV10": -10.9, "r²SCAN": -9.6, "PBEsol": -9.3, "LDA": -2.9, "HSE06": -4.6, "methods_agree_on_the_sign": "yes", "note": "The two paths lead to different reversed states, by different routes, which the methods can rank differently. The two paths differ in kind, as only one has its rows in step at its top."}, "the polarisation that reverses by the tetragonal structure, in μC/cm²": {"r²SCAN+rVV10": -0.3, "r²SCAN": -0.3, "PBEsol": -0.2, "LDA": -0.3, "methods_agree_on_the_sign": "too close to tell"}, "the polarisation that reverses across the cation planes, in μC/cm²": {"r²SCAN+rVV10": 0.3, "r²SCAN": 0.3, "PBEsol": 0.2, "LDA": 0.3, "methods_agree_on_the_sign": "too close to tell"}}, "r²SCAN+rVV10_structure_at_the_top_with_the_layers_changing_roles": {"cell_A": [[10.541, 0.0, 0.0], [0.0, 10.133, 0.0], [-0.059, 0.049, 10.194]], "fractional_positions": {"Ce": "0.0023 0.0007 0.0172; 0.2497 0.5002 0.2657", "Hf": "0.0046 0.0026 0.5120; 0.9907 0.2481 0.7604; 0.0049 0.5043 0.5139; 0.9926 0.7456 0.2626; 0.2552 0.2448 0.5132; 0.2564 0.7504 0.5163; 0.4958 0.2498 0.2602; 0.4932 0.2494 0.7607; 0.5045 0.5007 0.0109; 0.5074 0.5080 0.5108; 0.4983 0.7527 0.2611; 0.7437 0.0013 0.7608; 0.7546 0.2519 0.0125; 0.7522 0.2488 0.5117; 0.7538 0.7468 0.0100", "Zr": "0.9945 0.2529 0.2701; 0.0021 0.5017 0.0118; 0.9953 0.7477 0.7606; 0.2504 0.9989 0.2664; 0.2444 0.0034 0.7615; 0.2543 0.2464 0.0096; 0.2450 0.5008 0.7640; 0.2562 0.7478 0.0132; 0.5058 0.0042 0.0110; 0.5065 0.0053 0.5115; 0.4949 0.7502 0.7644; 0.7456 0.0056 0.2617; 0.7446 0.5037 0.2621; 0.7435 0.5010 0.7617; 0.7561 0.7493 0.5107", "O": "0.1535 0.1299 0.1420; 0.1003 0.1286 0.3890; 0.1475 0.1311 0.6362; 0.1069 0.1369 0.8827; 0.0911 0.3785 0.1499; 0.1464 0.3774 0.4107; 0.0842 0.3894 0.6590; 0.1599 0.3886 0.9075; 0.1413 0.6327 0.1334; 0.1019 0.6347 0.3927; 0.1505 0.6310 0.6373; 0.0980 0.6280 0.8855; 0.1012 0.8788 0.1641; 0.1633 0.8901 0.4130; 0.0896 0.8859 0.6533; 0.1575 0.8792 0.8976; 0.4021 0.1160 0.1423; 0.3530 0.1270 0.3884; 0.3980 0.1191 0.6388; 0.3527 0.1201 0.8884; 0.3531 0.3608 0.1438; 0.4061 0.3717 0.4010; 0.3352 0.3605 0.6539; 0.4085 0.3689 0.8970; 0.4037 0.6227 0.1371; 0.3615 0.6315 0.3957; 0.4008 0.6168 0.6427; 0.3504 0.6203 0.8909; 0.3453 0.8630 0.1538; 0.4098 0.8745 0.3981; 0.3416 0.8647 0.6543; 0.4071 0.8672 0.9034; 0.6478 0.1362 0.1404; 0.6024 0.1344 0.3899; 0.6486 0.1327 0.6402; 0.6001 0.1336 0.8891; 0.5937 0.3872 0.1520; 0.6554 0.3865 0.4028; 0.5866 0.3856 0.6510; 0.6563 0.3860 0.9029; 0.6491 0.6354 0.1416; 0.6044 0.6340 0.3893; 0.6490 0.6314 0.6388; 0.6004 0.6322 0.8924; 0.5948 0.8879 0.1522; 0.6593 0.8866 0.4014; 0.5912 0.8865 0.6525; 0.6561 0.8849 0.9009; 0.8913 0.1298 0.1470; 0.8504 0.1203 0.3944; 0.8988 0.1177 0.6403; 0.8459 0.1222 0.8872; 0.8421 0.3736 0.1485; 0.9023 0.3696 0.4046; 0.8364 0.3623 0.6542; 0.9080 0.3618 0.9028; 0.8967 0.6237 0.1381; 0.8543 0.6214 0.3885; 0.8985 0.6184 0.6389; 0.8478 0.6144 0.8918; 0.8439 0.8686 0.1503; 0.9110 0.8667 0.4007; 0.8400 0.8676 0.6496; 0.8984 0.8584 0.8962"}}, "run_times": ["tighter r²SCAN+rVV10 relaxations of the phases in our DFT code, 7 runs (96 atoms): 69 to 165 s each on 8 vCPUs (AMD EPYC, Intel Xeon).", "one route's r²SCAN+rVV10 relaxations and elastic bands in our DFT code, with starts and steps from PET-MAD, 3 runs (96 atoms): 1,071 to 1,206 s each on 8 vCPUs (Intel Xeon).", "a search for paths with PET-MAD, and its r²SCAN+rVV10 saddles in our DFT code, 2 runs (96 atoms): 1,333 to 1,639 s each on 16 vCPUs (Intel Xeon).", "r²SCAN+rVV10 single points in our DFT code, with a search for lower electronic states and Bader charges (96 atoms): 3,931 s on 8 vCPUs (Intel Xeon).", "the phases, bands and saddle relaxed again in r²SCAN, in our DFT code, with steps from PET-MAD (96 atoms): 6,096 s on 8 vCPUs (Intel Xeon).", "tighter r²SCAN relaxations of the phases in our DFT code (96 atoms): 337 s on 8 vCPUs (AMD EPYC).", "r²SCAN single points in our DFT code, with a search for lower electronic states (96 atoms): 875 s on 8 vCPUs (AMD EPYC).", "the phases, bands and saddle relaxed again in PBEsol, in our DFT code, with steps from PET-MAD (96 atoms): 2,169 s on 8 vCPUs (Intel Xeon).", "tighter PBEsol relaxations of the phases in our DFT code (96 atoms): 357 s on 8 vCPUs (AMD EPYC).", "PBEsol single points in our DFT code, with a search for lower electronic states (96 atoms): 502 s on 8 vCPUs (AMD EPYC).", "the phases, bands and saddle relaxed again in LDA, in our DFT code, with steps from PET-MAD (96 atoms): 3,922 s on 8 vCPUs (Intel Xeon).", "tighter LDA relaxations of the phases in our DFT code (96 atoms): 180 s on 8 vCPUs (AMD EPYC).", "LDA single points in our DFT code, with a search for lower electronic states (96 atoms): 1,416 s on 8 vCPUs (Intel Xeon).", "HSE06 single points in our DFT code, with a search for lower electronic states (96 atoms): 6,547 s on 16 vCPUs (AMD EPYC).", "r²SCAN+rVV10 single points in our DFT code, with a search for lower electronic states and Berry phases (96 atoms): 2,993 s on 8 vCPUs (Intel Xeon).", "r²SCAN single points in our DFT code, with a search for lower electronic states and Berry phases (96 atoms): 2,577 s on 8 vCPUs (AMD EPYC).", "PBEsol single points in our DFT code, with a search for lower electronic states and Berry phases (96 atoms): 1,633 s on 8 vCPUs (AMD EPYC).", "LDA single points in our DFT code, with a search for lower electronic states and Berry phases (96 atoms): 1,969 s on 8 vCPUs (Intel Xeon)."]}